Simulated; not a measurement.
{"formula": "CaB5O7F3", "space_group": "Cmc2_1", "property": "band gap", "method": {"name": "HSE06, without phonons or spin–orbit coupling, but for the values that name the coupling", "program": "dft"}, "structure": {"cell": {"a": 9.895, "b": 8.38, "c": 7.947}, "sites": [["Ca", "4a", 0, 0.2393, 0], ["B", "4a", 0, 0.1726, 0.3772], ["B", "8b", 0.1338, 0.3618, 0.5769], ["B", "8b", 0.2362, 0.2328, 0.3245], ["O", "4a", 0, 0.3119, 0.4978], ["O", "8b", 0.1158, 0.1748, 0.2691], ["O", "8b", 0.1441, 0.2936, 0.7436], ["O", "8b", 0.2449, 0.3172, 0.4703], ["F", "4a", 0, 0.0317, 0.4782], ["F", "8b", 0.1304, 0.4685, 0.0884]], "relaxed_in": "r²SCAN", "starting_structure": "a calculated one from the Open Quantum Materials Database"}, "values": {"band_gap_eV": 8.78, "gap_type": "direct", "valence_top_at": "Γ", "conduction_bottom_at": "Γ", "least_direct_gap_eV": 8.78, "band_gap_with_spin_orbit_eV": 8.78}, "ground_state": {"method": "r²SCAN", "program": "dft", "energy_above_hull_meV_per_atom": 0, "band_gap_eV": 7.56, "magnetic_order": "none"}, "notes_on_the_results": {"notes": ["Spin–orbit coupling doesn't change the gap in r²SCAN on this structure, and so is taken not to change HSE06's."], "on_the_method": {"known_error": "In our tests on 19 crystals other than halides to which it gave over 6 eV, HSE06 missed the measured gap, mostly an edge of absorption, by 0.65 eV on average, and was usually too narrow."}}, "run_times": {"this_property": ["HSE06 single point with band energies (32 atoms, 3×3×3 k-mesh, bands at 5 k-points): 30 s on 16 vCPUs (AMD EPYC).", "r²SCAN+SOC single point with band energies (32 atoms, 32 k-points, with a search for the band edges over many further k-points): 1.9 min on 16 vCPUs (AMD EPYC).", "Together these used 38 vCPU-minutes.", "Of these, the runs added for a study of the band edges with spin–orbit coupling (methods run: r²SCAN+SOC) used 30 vCPU-minutes.", "A calculation may also rest on runs that weren't added for it."]}}